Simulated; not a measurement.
{"formula": "LiBa5GaN3F5", "space_group": "Pnma", "property": "relaxed structure and formation energy", "method": {"name": "r²SCAN", "program": "dft", "known_error": "On oxides and halides in our tests, it missed measured formation enthalpies by 0.07 eV per atom and volumes by 1% on average. Its competing phases and elements may have used any of our builds. Put on one zero, their energies agreed within 0.13 meV per atom in nine of ten, but about one magnetic run in fifty ended in another state."}, "notes": ["The hull is built from a list of measured and predicted phases of these elements, in the same method. Most of those were relaxed by a learned potential and then loosely by DFT, which in a few left the potential's cell as it was.", "A label such as Ba1 counts that element's sites, in the structure's order.", "Our list of phases has no other structure of this formula, so none was compared.", "The gap in r²SCAN is typically 20 to 30% too narrow, by our tests."], "values": {"formation_energy_eV_per_atom": -2.455, "energy_above_hull_meV_per_atom": 0, "cohesive_energy_eV_per_atom": 4.68, "band_gap_eV": 1.74, "gap_is_direct": true, "least_direct_gap_eV": 1.74, "density_g_per_cm3": 5.59, "volume_Å3_per_atom": 17.83, "magnetic_order": "none", "dimensions_of_bonding": 3, "is_polar": false, "nearest_neighbours_Å": {"Ga–N": 1.89, "Li–F": 1.95, "Ba–N": 2.68}, "neighbours": {"Li": "6 F at 1.95 to 2.45 Å [LiF₆ octahedron, uneven bonds, angles 86 to 93°]", "Ba1": "4 N (1 at 2.73, 1 at 2.76 and 2 at 2.90 Å) and 3 F (2 at 2.83 and 1 at 2.84 Å)", "Ba2 and Ba5": "2 N at 2.72 to 2.82 Å and 7 F at 2.75 to 2.89 Å", "Ba3": "3 N (1 at 2.68 and 2 at 2.92 Å) and 4 F (1 at 2.73, 2 at 2.77 and 1 at 2.81 Å)", "Ba4": "4 N (1 at 2.74, 1 at 2.87 and 2 at 2.96 Å) and 3 F (2 at 2.79 and 1 at 3.04 Å)", "Ga": "3 N (1 at 1.89, 1 at 1.90 and 1 at 1.92 Å) [GaN₃ trigonal plane]", "N1, N2 and N3": "1 Ga at 1.89 to 1.92 Å and 5 Ba at 2.68 to 2.96 Å", "F1": "2 Li at 1.99 Å (180° apart) and 4 Ba (2 at 2.81 and 2 at 2.82 Å)", "F2 and F3": "1 Li at 2.19 to 2.45 Å and 5 Ba at 2.73 to 3.04 Å", "F4": "1 Li at 1.95 Å and 5 Ba at 2.75 to 2.83 Å"}, "shortest_distances_of_other_pairs_Å": {"Ba–Ga": 3.14, "Li–Ba": 3.39, "Ba–Ba": 3.58, "Li–Li": 3.97}, "lowest_mixture_of_other_formulas": [{"formula": "BaF2", "space_group": "Fm-3m", "share_of_atoms": 0.467, "formation_energy_eV_per_atom": -4.183, "structure_is_from": "the Materials Project"}, {"formula": "Ba3GaN3", "space_group": "P6_3/m", "share_of_atoms": 0.311, "formation_energy_eV_per_atom": -0.697, "structure_is_from": "the Materials Project"}, {"formula": "Li3GaN2", "space_group": "Ia-3", "share_of_atoms": 0.133, "formation_energy_eV_per_atom": -0.664, "structure_is_from": "the Materials Project"}, {"formula": "Ba2NF", "space_group": "R-3m", "share_of_atoms": 0.089, "formation_energy_eV_per_atom": -1.965, "structure_is_from": "the Materials Project"}], "energy_above_that_mixture_meV_per_atom": -23}, "measured": ["Measured on LiBa5GaN3F5 (orthorhombic): density 5.531 g/cm³ (single crystal, X-ray).", "Measured on LiBa5GaN3F5 (orthorhombic): density 5.531 g/cm³ (single crystal, calculated from X-ray cell)."], "structure": {"cell": {"a": 15.386, "b": 5.701, "c": 12.192}, "sites": [["Li", "4c", 0.0486, 0.25, 0.0955], ["Ba", "4c", 0.0106, 0.25, 0.3779], ["Ba", "4c", 0.0637, 0.25, 0.8176], ["Ba", "4c", 0.245, 0.25, 0.2217], ["Ba", "4c", 0.3354, 0.25, 0.8672], ["Ba", "4c", 0.3443, 0.25, 0.5301], ["Ga", "4c", 0.1414, 0.25, 0.5758], ["N", "4c", 0.0205, 0.25, 0.6013], ["N", "4c", 0.1853, 0.25, 0.4282], ["N", "4c", 0.2185, 0.25, 0.6978], ["F", "4a", 0, 0, 0], ["F", "4c", 0.1735, 0.25, 0.0095], ["F", "4c", 0.4065, 0.25, 0.3141], ["F", "8d", 0.089, 0.0127, 0.1993]], "relaxed_in": "r²SCAN", "before_relaxation": {"source": "a calculated one from the Materials Project", "space_group": "Pnma", "cell": {"a": 15.6, "b": 5.793, "c": 12.359}, "sites": [["Li", "4c", 0.0422, 0.25, 0.0983], ["Ba", "4c", 0.0112, 0.25, 0.3794], ["Ba", "4c", 0.0647, 0.25, 0.8169], ["Ba", "4c", 0.2447, 0.25, 0.2215], ["Ba", "4c", 0.3357, 0.25, 0.8665], ["Ba", "4c", 0.3429, 0.25, 0.5306], ["Ga", "4c", 0.1411, 0.25, 0.5755], ["N", "4c", 0.0204, 0.25, 0.6016], ["N", "4c", 0.1842, 0.25, 0.4274], ["N", "4c", 0.2184, 0.25, 0.6972], ["F", "4a", 0, 0, 0], ["F", "4c", 0.178, 0.25, 0.0065], ["F", "4c", 0.4072, 0.25, 0.3145], ["F", "8d", 0.089, 0.0122, 0.199]]}}, "notes_on_the_results": {"notes": ["DFT reaches this structure both by itself and after a learned potential has taken the relaxation's first steps. No distortion of lower symmetry was looked for, except any that an order of spins or orbitals brings, so the crystal may be unstable against one.", "Through its 6 F, Li shares faces with 8 Ba, and corners with 2 Li (Li–F–Li 180°) and 4 Ba. Through its 2 to 4 N and 3 to 7 F, each Ba shares faces with 0 to 3 Li and 5 to 6 Ba, edges with 2 to 3 Ba and 0 to 1 Ga, and corners with 0 to 3 Li, 4 to 9 Ba and 0 to 4 Ga. Through its 3 N, Ga shares edges with 3 Ba, and corners with 9 Ba.", "The formation energy is relative to bcc Li, bcc Ba, α-Ga, N₂ molecules and F₂ molecules.", "The relaxed crystal is itself among the listed phases, one from the Materials Project, and the Materials Project or the COD lists a sample in its space group.", "No moments survive from a start with parallel spins.", "The band gap is direct, at Γ."]}, "run_times": {"relaxation_and_ground_state": ["The learned potential PET-MAD, first guess at the structure, which DFT may not use (60 atoms): 20 s on 4 vCPUs (AMD EPYC).", "r²SCAN single point, 3 runs (60 atoms): from 16 s (8 k-points, spin-polarised) to 22 s (40 k-points) on 16 vCPUs (AMD EPYC), summing to 56 s.", "r²SCAN relaxation, 2 runs (60 atoms, 7 steps): 20 s (6 k-points) and 47 s (8 k-points) on 16 vCPUs (Intel Xeon).", "r²SCAN single point with band energies, 3 runs (60 atoms, 8 k-points): from 13 s (bands at 10 k-points) to 54 s (bands at 18 k-points) on 16 vCPUs, summing to 1.7 min.", "Together these used 61 vCPU-minutes."]}}